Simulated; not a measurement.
{"formula": "Ca2P2S6", "space_group": "P2_1/c", "property": "doping limits", "method": {"name": "r²SCAN supercells of the charged native defects, at one k-point, corrected for their size, and set against HSE06's band edges", "program": "VASP 6.6.1, with our DFT code for the band edges and the permittivity, and pydefect 0.10.1 for the correction", "known_error": "Where two crystals' limits differed by 0.75 eV or more, the one with the lower value had reached the higher measured carrier density in 26 of 26 p-type pairs, mostly against three oxides, and 36 of 47 n-type ones, and in wide gaps the limits can be too hopeful by 0.7 eV or more."}, "notes": ["The limits are from vacancies of Ca, P and S; the vacancy of a whole P₂S₆ group; interstitial Ca, P and S; the antisites Ca on P, Ca on S, P on Ca, P on S, S on Ca and S on P. Net charges are in brackets, with any spin. The elements' usual charges are no guide here, so each is taken with its electrons paired at growing charges of both signs, up to one that is too great for it, and beyond 4 only as far as its ions' full charges lead. One that involves only Ca keeps its usual charge, though. Unpaired electrons are tried where one of those states has a level for them. A listed state needn't be the defect's stable one anywhere in the gap, and at a high charge may include carriers that the host traps beside it. A defect that rebuilds its bonds in a way that wasn't calculated may cost less, which would make a limit too hopeful. No group was calculated as an interstitial. The supercell has 60 atoms, and its images lie 9.8 Å apart. There, at one mean-value k-point, away from Γ, VASP relaxed 222 defect structures with PBEsol, and then, with r²SCAN, each defect's best at each charge that it held. A relaxation stops, often at its first step in the second functional, once it is predicted to gain under 4 meV more in the first or 8 meV in the second, and that gain is counted. One that runs out of steps may have up to 50 meV left. The size correction (after Kumagai and Oba) uses a static permittivity of 8.8 to 11.6 by axis.", "A limit is the Fermi level at which the first of these native defects costs nothing, and says nothing of whether a dopant dissolves or is shallow.", "The remaining notes are on the crystal's structure and ground state.", "The gap in r²SCAN is typically 20 to 30% too narrow, by our tests."], "caution": "Some of these results are doubtful; see the notes after them.", "structure": {"cell": {"a": 6.575, "b": 7.316, "c": 11.135, "beta": 124.07}, "sites": [["Ca", "4e", 0.2134, 0.1193, 0.2525], ["P", "4e", 0.1351, 0.6087, 0.0659], ["S", "4e", 0.0797, 0.1937, 0.9324], ["S", "4e", 0.2748, 0.6933, 0.9531], ["S", "4e", 0.3832, 0.0067, 0.7592]], "relaxed_in": "r²SCAN", "starting_structure": "a calculated one from the Materials Project"}, "values": {"host_band_gap_eV": 4.22, "p_type_limit_above_valence_band_eV": 0.22, "n_type_limit_below_conduction_band_eV": 1.59, "growth_for_these_limits": "the best for each doping", "are_only_lower_bounds": true}, "ground_state": {"method": "r²SCAN", "program": "our DFT code", "energy_above_hull_meV_per_atom": 0, "magnetic_order": "none"}, "notes_on_the_results": {"notes": ["Aligned by the mean electrostatic potential, HSE06's valence-band top lies 0.41 eV below r²SCAN's, and its conduction-band bottom 0.27 eV above r²SCAN's, whose gap is 3.54 eV with the supercell's settings. The chemical potentials are bounded by the crystal's competing phases, calculated in our DFT code with r²SCAN at 0 K. Any lower form of its own formula is ignored.", "p-type limit: 0.22 eV, counted from the valence-band top into the gap. With the Fermi level there, interstitial Ca (2+) costs nothing. This is in the growth that favours p-type doping most, with chemical potentials, counted from the elements at 0 K, of −5.44 eV for Ca, −0.71 eV for P and −0.03 eV for S, in equilibrium with solid P₂S₇ from the Materials Project and solid P₄S₁₀ from the Materials Project.", "In that growth, with the Fermi level at the valence-band top, the formation energies, in the order in which the donors would pin it, are −0.43 eV for interstitial Ca (2+), −0.32 eV for interstitial S (2+), −0.14 eV for the S vacancy (2+), 0.00 eV for interstitial P (3+), 0.14 eV for the P vacancy (2+, spin 1/2), 0.49 eV for interstitial P (5+), 0.61 eV for interstitial P (4+, spin 1/2), 0.18 eV for the P vacancy (+), 0.63 eV for interstitial S (3+, spin 1/2), 1.02 eV for the P₂S₆ vacancy (4+), 1.08 eV for Ca on S (4+), 1.09 eV for P on S (4+, spin 1/2), 0.91 eV for Ca on S (3+, spin 1/2), 1.56 eV for P on S (5+), 0.31 eV for P on Ca (+), 1.04 eV for S on P (3+), 0.72 eV for interstitial P (2+, spin 1/2), 1.44 eV for interstitial S (4+), 1.12 eV for P on S (3+), 1.17 eV for the P vacancy (3+), 0.42 eV for S on P (+), 0.93 eV for Ca on S (2+), 2.92 eV for P on S (6+, spin 1/2), 1.60 eV for Ca on P (3+), 2.17 eV for Ca on P (4+, spin 1/2), 3.86 eV for P on S (7+), 1.20 eV for P on S (2+, spin 1/2), 1.71 eV for S on Ca (2+), 0.89 eV for interstitial S (+, spin 1/2), 1.05 eV for S on Ca (+, spin 1/2), 2.33 eV for Ca on P (2+, spin 1/2), 3.50 eV for the P₂S₆ vacancy (3+, spin 1/2), 1.32 eV for the S vacancy (+, spin 1/2), 1.49 eV for interstitial P (+), 1.79 eV for P on S (+), 2.33 eV for interstitial Ca (+, spin 1/2), 4.67 eV for the P₂S₆ vacancy (2+), 3.32 eV for Ca on P (+) and 3.80 eV for Ca on S (+, spin 1/2). Where a defect costs more at a greater charge, by these energies it never takes that charge with the Fermi level in the gap. Interstitial Ca (2+) has 6 S at 2.67 to 2.87 Å.", "n-type limit: 1.59 eV, counted from the conduction-band bottom into the gap. With the Fermi level there, the Ca vacancy (2−) costs nothing. This is in the growth that favours n-type doping most, with chemical potentials, counted from the elements at 0 K, of −4.27 eV for Ca, 0.00 eV for P and −0.66 eV for S, in equilibrium with elemental P and solid CaS from the Materials Project.", "In that growth, with the Fermi level at the conduction-band bottom, the formation energies, in the order in which the acceptors would pin it, are −3.17 eV for the Ca vacancy (2−), −0.81 eV for P on S (−), −1.93 eV for S on Ca (4−), −0.93 eV for the S vacancy (2−), −1.25 eV for S on Ca (3−, spin 1/2), −2.05 eV for the P vacancy (5−), −1.59 eV for the P vacancy (4−, spin 1/2), −1.12 eV for the P vacancy (3−), −1.46 eV for the S vacancy (4−), −0.80 eV for P on Ca (3−), −0.42 eV for S on Ca (2−), −0.91 eV for S on P (5−), −0.58 eV for Ca on S (4−), −0.37 eV for S on P (4−, spin 1/2), −0.01 eV for the P vacancy (2−, spin 1/2), 0.00 eV for P on Ca (2−, spin 1/2), 0.11 eV for interstitial P (3−), 0.11 eV for S on P (3−), 0.27 eV for Ca on P (3−), 0.56 eV for Ca on S (3−, spin 1/2), 0.69 eV for interstitial S (2−), 0.45 eV for the Ca vacancy (−, spin 1/2), 0.51 eV for the S vacancy (−, spin 1/2), 1.07 eV for interstitial P (2−, spin 1/2), 1.17 eV for S on P (2−, spin 1/2), 0.63 eV for P on Ca (−), 0.64 eV for interstitial P (−), 1.47 eV for Ca on S (2−), 1.09 eV for S on Ca (−, spin 1/2), 2.24 eV for Ca on P (2−, spin 1/2), 1.27 eV for the P vacancy (−), 1.87 eV for interstitial S (−, spin 1/2), 2.26 eV for S on P (−), 2.64 eV for Ca on P (−) and 3.40 eV for Ca on S (−, spin 1/2). Where a defect costs more at a greater charge, by these energies it never takes that charge with the Fermi level in the gap. For the P₂S₆ vacancy (2−), the P₂S₆ vacancy (4−), interstitial S (4−), a lower form of Ca on S (4−), P on Ca (4−), P on S (3−) and S on P (7−) there is only a rough estimate from PBEsol, by which each would pin the Fermi level later. Around the Ca vacancy (2−), its 8 nearest S (at first 2.88 to 3.20 Å away) move about 0.05 Å outwards.", "HSE06 often falls short in a gap this wide. DD-RSH-CAM, a hybrid whose exact exchange follows the crystal's screening in r²SCAN, puts the band edges 4.9 eV apart, by our DFT code and without spin–orbit coupling. With its edges in place of HSE06's, the same defects would give an n-type limit of 1.96 eV. In our tests on four oxides and nitrides, published n-type limits lay within about 0.2 eV of DD-RSH-CAM's, and three p-type ones between the two hybrids'.", "The S vacancy (4+), the S vacancy (3+), P on Ca (3+), P on Ca (2+), S on Ca (4+), S on Ca (3+) and S on P (2+) are left out, since each doesn't hold that charge here, and takes electrons from the valence band or from distant atoms. The S vacancy (3−), interstitial P (4−) and Ca on S (5−) are left out, since each doesn't hold that charge here, and gives electrons to the conduction band or to distant atoms. Whether a defect holds a charge was tested only in PBEsol or r²SCAN, so a state that is left out might be held with the Fermi level between r²SCAN's band edge and HSE06's. The p-type limit lies beyond r²SCAN's own band edge, so such a state could pin the Fermi level sooner. A hole or an electron in a wide orbital that is made of a band's own states is taken to move with that band's edge from r²SCAN to HSE06. The formation energies above include that change, which is 0.82 eV for interstitial S (4+), 0.41 eV for interstitial S (3+, spin 1/2), 0.41 eV for Ca on P (4+, spin 1/2), 0.82 eV for S on Ca (2+) and 0.41 eV for the Ca vacancy (−, spin 1/2).", "A self-trapped hole in the perfect crystal, which isn't counted here, costs nothing with the Fermi level 0.23 eV above the valence-band top, so by this method it pins the Fermi level there first."]}, "run_times": {"this_property": ["Our DFT code, r²SCAN single point (20 atoms, 24 k-points): 10 s on 4 vCPUs (AMD EPYC).", "Our DFT code, HSE06 single point with band energies (20 atoms, 12 k-points, bands at 3 k-points): 85 s on 16 vCPUs (AMD EPYC).", "Our DFT code, r²SCAN single point with band energies (20 atoms, 54 k-points, bands at 4 k-points): 8 s on 16 vCPUs (AMD EPYC).", "Our DFT code, r²SCAN DFPT Γ-point phonons, permittivity and Born charges with their ground state (20 atoms, 24 k-points, further k-points of its own for the field's response): 45 s on 16 vCPUs (AMD EPYC).", "pydefect, finite-size charge corrections, 296 runs: 2 to 5 s each on 4 vCPUs, summing to 10 min.", "Our DFT code, r²SCAN DFPT permittivity and Born charges with their ground state (20 atoms, 24 k-points, further k-points of its own for the field's response): 18 s on 16 vCPUs (AMD EPYC).", "Our DFT code, RPA@r²SCAN dielectric matrix at one q-point with its ground state (20 atoms, 2 k-points, 1,851 empty bands, 150 eV screening cutoff): 75 s on 16 vCPUs (AMD EPYC).", "Our DFT code, DD-RSH-CAM single point (20 atoms, 12 k-points): 67 s on 16 vCPUs (AMD EPYC).", "Our DFT code, DD-RSH-CAM's screened stand-in single point with band energies (20 atoms, 12 k-points, bands at 3 k-points): 1.8 min on 16 vCPUs (AMD EPYC).", "Its runs, timed or not, include those on the perfect crystal, and any on an element, but not those behind its hull of competing phases."]}}